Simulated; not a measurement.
{"material": "amorphous Be₀.₉Er₀.₁O₁.₀₅ on Ge", "family": "amorphous insulators on silicon, germanium and other cubic channels", "design": {"channel": "Ge", "host": "Be", "guest": "Er", "share": 0.1, "nitrogen": 0}, "what": "one cell of amorphous Be₀.₉Er₀.₁O₁.₀₅", "formula": "Be59Er6O68", "method": "Quenched from the melt with the learned potential PET-MAD, which also gave the vibrations, and relaxed with its cell in r²SCAN (our DFT code). The gap with vibrations is from one snapshot, so its difference from the gap at rest is noisy. A gap is at Γ. It passes over one filled level for every 20 anions, and up to as many empty ones that are spread over fewer than ten atoms. The optical permittivity is from r²SCAN in VASP.", "check_against_measurements": {"summary": "This method failed its check, against internal photoemission from one group on 12 channels and photoemission from seven groups on silicon. Between channels, a change in the insulator's conduction edge over the channel's valence edge was 0.68 eV off (root mean square), where 0.5 was allowed and predicting no change gives 0.70. A change of insulator was 0.69 eV off for electrons, against 0.64, and 0.87 for holes, against 0.92. Without silica, both were about twice as far off as predicting no change. Against internal photoemission, the conduction edges of insulators other than silica lay 0.5 eV too low on silicon, on average, and 0.5 eV too high on germanium. Barriers for holes were 0.7 eV too high on average, and Al₂O₃'s and HfO₂'s on silicon 0.9 to 2.3 eV too high. Nine of the alloy channels weren't compared, SiGe among them. The channel's gap, which the barrier for electrons subtracts, is unchecked, as are the density, the permittivity and the bonds.", "properties": {}}, "known_limit": "Where our DFT code holds a lanthanide's 4f shell in the core, it uses pslibrary's PAW files with an added f projector. That projector was set by agreement with VASP, so a repeat in VASP isn't wholly independent.", "caveats": ["The learned potential treated Er as Y. DFT has Er with its 4f shell in the core, so the edges leave out any 4f levels.", "By our own rule, a cell is partly crystallised if its cations' strongest Bragg peak is over half a perfect crystal's. Glassy ones have 0.15 to 0.4 of it, and some lie between.", "The hybrid's gaps of these glasses can miss those of real films by about 2 eV either way. Silica's is 9.9 eV against a measured 8.9 (Afanas'ev and Stesmans, 2000)."], "quench_ps": 15.0, "partly_crystallised": false, "density_g_cm3": 3.584, "optical_permittivity_zz": 2.844, "gap_ev": {"r2scan": 5.372, "hse06": 6.481, "dielectric_dependent_pbe0": 8.22, "dielectric_dependent_pbe0_with_vibrations": 7.707}, "cations": {"Be": {"anions_around": 3.559, "median_bond_angstrom": 1.591}, "Er": {"anions_around": 8.167, "median_bond_angstrom": 2.39}}, "largest_force_left_ev_angstrom": 0.045, "structure_from_learned_potential": {"lattice_angstrom": [[10.738, 0.0, 0.0], [0.0, 10.738, 0.0], [0.0, 0.0, 10.738]], "sites_fractional": [["Be", 0.0112, 0.3974, 0.8204], ["Be", 0.6808, 0.3088, 0.859], ["O", 0.9776, 0.4321, 0.6697], ["O", 0.7089, 0.7903, 0.1806], ["O", 0.373, 0.3875, 0.8616], ["O", 0.0243, 0.4363, 0.2284], ["Be", 0.5072, 0.2983, 0.3205], ["Be", 0.3849, 0.0741, 0.4136], ["Be", 0.1206, 0.5391, 0.1672], ["O", 0.6231, 0.2594, 0.2136], ["O", 0.7454, 0.4672, 0.6442], ["Be", 0.0656, 0.495, 0.3733], ["O", 0.4127, 0.6498, 0.2235], ["Be", 0.3504, 0.0687, 0.8664], ["Er", 0.7352, 0.5414, 0.4394], ["O", 0.2249, 0.8818, 0.5875], ["Be", 0.6417, 0.5162, 0.735], ["O", 0.6401, 0.5715, 0.2451], ["Be", 0.837, 0.4808, 0.0024], ["O", 0.7525, 0.7665, 0.4181], ["O", 0.459, 0.256, 0.6518], ["O", 0.8369, 0.896, 0.6169], ["O", 0.137, 0.9869, 0.373], ["Be", 0.2539, 0.9428, 0.2884], ["O", 0.0219, 0.845, 0.739], ["O", 0.6785, 0.0058, 0.2409], ["O", 0.3003, 0.6187, 0.8167], ["Be", 0.586, 0.0957, 0.9736], ["Be", 0.7164, 0.6476, 0.1504], ["O", 0.8715, 0.2586, 0.5511], ["O", 0.8137, 0.3663, 0.089], ["Be", 0.9609, 0.9694, 0.6822], ["Be", 0.8566, 0.8179, 0.5023], ["O", 0.8242, 0.6083, 0.067], ["O", 0.9009, 0.6513, 0.697], ["Be", 0.1855, 0.1317, 0.1609], ["Be", 0.5338, 0.7039, 0.6066], ["Be", 0.8756, 0.2487, 0.4085], ["Be", 0.7838, 0.0402, 0.3322], ["O", 0.3241, 0.4678, 0.6283], ["Er", 0.5478, 0.7824, 0.3241], ["O", 0.2472, 0.4884, 0.1183], ["Be", 0.36, 0.3486, 0.7171], ["Be", 0.0031, 0.9643, 0.073], ["O", 0.0702, 0.651, 0.077], ["Be", 0.1509, 0.1908, 0.8201], ["Be", 0.3979, 0.005, 0.104], ["Be", 0.3441, 0.8348, 0.5033], ["O", 0.0419, 0.0392, 0.5766], ["Be", 0.8452, 0.3514, 0.6536], ["O", 0.6474, 0.2233, 0.9708], ["Be", 0.0231, 0.0699, 0.2955], ["Be", 0.8898, 0.3921, 0.2086], ["Be", 0.7965, 0.9397, 0.9202], ["O", 0.6127, 0.4335, 0.847], ["Be", 0.813, 0.7939, 0.2876], ["O", 0.0137, 0.2389, 0.8131], ["O", 0.1271, 0.4714, 0.8625], ["O", 0.9289, 0.7211, 0.2601], ["Er", 0.0962, 0.6797, 0.8594], ["O", 0.5057, 0.79, 0.8933], ["O", 0.6037, 0.6532, 0.7203], ["O", 0.006, 0.7993, 0.484], ["Be", 0.5086, 0.5256, 0.1912], ["O", 0.86, 0.0328, 0.7989], ["Be", 0.6941, 0.2868, 0.0913], ["Be", 0.4887, 0.4442, 0.9233], ["Be", 0.1786, 0.9393, 0.9075], ["Be", 0.0148, 0.9444, 0.445], ["O", 0.7401, 0.1639, 0.3896], ["O", 0.2355, 0.2407, 0.7135], ["Be", 0.3448, 0.1616, 0.6429], ["Be", 0.6982, 0.305, 0.3336], ["O", 0.4925, 0.1543, 0.3674], ["Er", 0.0846, 0.2587, 0.5641], ["O", 0.4639, 0.8767, 0.1266], ["Er", 0.6405, 0.2142, 0.5823], ["O", 0.2864, 0.1175, 0.5133], ["Be", 0.8623, 0.5227, 0.7395], ["Be", 0.1035, 0.3112, 0.2961], ["O", 0.3836, 0.029, 0.7267], ["O", 0.2073, 0.08, 0.8939], ["O", 0.4201, 0.4006, 0.2644], ["Be", 0.3584, 0.74, 0.8883], ["Be", 0.8744, 0.7888, 0.727], ["Be", 0.0017, 0.5733, 0.6041], ["Be", 0.2662, 0.4798, 0.8725], ["O", 0.0531, 0.0711, 0.1533], ["O", 0.6549, 0.9689, 0.9909], ["O", 0.4803, 0.5158, 0.0467], ["Be", 0.5341, 0.8833, 0.9961], ["Be", 0.6128, 0.1266, 0.2868], ["O", 0.8852, 0.4698, 0.8718], ["O", 0.1326, 0.6442, 0.6413], ["Be", 0.1012, 0.79, 0.6112], ["O", 0.0076, 0.208, 0.3545], ["Be", 0.1823, 0.012, 0.5181], ["O", 0.2658, 0.8495, 0.8345], ["O", 0.9054, 0.9752, 0.349], ["Be", 0.2959, 0.3736, 0.1868], ["Be", 0.3039, 0.903, 0.7075], ["O", 0.4436, 0.0619, 0.9759], ["O", 0.2069, 0.2645, 0.2046], ["O", 0.1563, 0.3892, 0.4198], ["O", 0.5994, 0.3648, 0.4268], ["Be", 0.3625, 0.7719, 0.1459], ["O", 0.5458, 0.631, 0.4835], ["Be", 0.5034, 0.9603, 0.6717], ["O", 0.1366, 0.6131, 0.3157], ["Be", 0.0095, 0.6859, 0.3778], ["Be", 0.165, 0.7686, 0.0921], ["O", 0.3012, 0.7128, 0.0266], ["O", 0.2347, 0.8103, 0.2214], ["Be", 0.2557, 0.5788, 0.6831], ["Be", 0.7489, 0.9586, 0.7149], ["Er", 0.3722, 0.5096, 0.4417], ["O", 0.1021, 0.8742, 0.0073], ["O", 0.7722, 0.2607, 0.7591], ["O", 0.3173, 0.7057, 0.4439], ["O", 0.2945, 0.0422, 0.1854], ["O", 0.8227, 0.3737, 0.3341], ["O", 0.3828, 0.9287, 0.3885], ["O", 0.46, 0.833, 0.6125], ["O", 0.7529, 0.8303, 0.8189], ["Be", 0.7319, 0.9299, 0.1196], ["Be", 0.9386, 0.6691, 0.1288], ["O", 0.8657, 0.935, 0.0495], ["Be", 0.8837, 0.175, 0.8012], ["Be", 0.2429, 0.7061, 0.3231], ["Be", 0.6236, 0.7551, 0.8192], ["O", 0.6277, 0.0235, 0.67], ["Be", 0.3519, 0.5812, 0.0861], ["O", 0.961, 0.5643, 0.4587]]}, "structure_after_r2scan": {"lattice_angstrom": [[10.528, -0.035, 0.033], [-0.035, 10.794, 0.121], [0.033, 0.121, 10.698]], "sites_fractional": [["Be", 0.0036, 0.4099, 0.8205], ["Be", 0.6751, 0.3071, 0.8578], ["O", 0.9738, 0.4387, 0.67], ["O", 0.7105, 0.8023, 0.197], ["O", 0.3581, 0.3779, 0.881], ["O", 0.0296, 0.4316, 0.2236], ["Be", 0.503, 0.3035, 0.3205], ["Be", 0.3806, 0.0741, 0.4108], ["Be", 0.1226, 0.5372, 0.1617], ["O", 0.621, 0.2705, 0.213], ["O", 0.7368, 0.4614, 0.6394], ["Be", 0.0745, 0.4885, 0.3672], ["O", 0.4031, 0.6493, 0.2211], ["Be", 0.3507, 0.0706, 0.8631], ["Er", 0.7379, 0.5388, 0.44], ["O", 0.2272, 0.8762, 0.5887], ["Be", 0.6335, 0.5114, 0.7329], ["O", 0.6353, 0.5819, 0.2518], ["Be", 0.8299, 0.5014, 0.9966], ["O", 0.7569, 0.7521, 0.4268], ["O", 0.4585, 0.2556, 0.6601], ["O", 0.8401, 0.8907, 0.6167], ["O", 0.1315, 0.9825, 0.373], ["Be", 0.2541, 0.9392, 0.2888], ["O", 0.0219, 0.8302, 0.7434], ["O", 0.6777, 0.0233, 0.2299], ["O", 0.3146, 0.6393, 0.804], ["Be", 0.5891, 0.0972, 0.9726], ["Be", 0.7169, 0.6633, 0.1605], ["O", 0.8741, 0.2626, 0.5514], ["O", 0.8119, 0.3822, 0.0824], ["Be", 0.9638, 0.961, 0.6841], ["Be", 0.8582, 0.7729, 0.5335], ["O", 0.8194, 0.6233, 0.0697], ["O", 0.8764, 0.6603, 0.6494], ["Be", 0.1863, 0.1312, 0.1569], ["Be", 0.5381, 0.7, 0.609], ["Be", 0.8745, 0.2491, 0.4082], ["Be", 0.7785, 0.0445, 0.3298], ["O", 0.3258, 0.4633, 0.6366], ["Er", 0.5493, 0.7692, 0.3392], ["O", 0.2489, 0.4793, 0.0905], ["Be", 0.3528, 0.3462, 0.7292], ["Be", 0.0024, 0.9661, 0.0768], ["O", 0.0713, 0.6505, 0.0762], ["Be", 0.1439, 0.1935, 0.8225], ["Be", 0.3997, 0.006, 0.1016], ["Be", 0.3479, 0.8318, 0.503], ["O", 0.0436, 0.0367, 0.5825], ["Be", 0.8448, 0.3526, 0.6548], ["O", 0.6519, 0.2238, 0.9743], ["Be", 0.0224, 0.067, 0.296], ["Be", 0.8895, 0.3977, 0.2035], ["Be", 0.7986, 0.9358, 0.9195], ["O", 0.6007, 0.427, 0.8437], ["Be", 0.8264, 0.8105, 0.3033], ["O", 0.007, 0.2469, 0.8204], ["O", 0.1223, 0.4743, 0.8741], ["O", 0.9387, 0.7296, 0.2599], ["Er", 0.1208, 0.6831, 0.8667], ["O", 0.5098, 0.7967, 0.8889], ["O", 0.6066, 0.6502, 0.7254], ["O", 0.0123, 0.7891, 0.4849], ["Be", 0.5076, 0.5282, 0.1931], ["O", 0.8628, 0.0308, 0.7959], ["Be", 0.6956, 0.2945, 0.0896], ["Be", 0.4806, 0.4434, 0.9262], ["Be", 0.1782, 0.9454, 0.9162], ["Be", 0.0058, 0.9292, 0.4409], ["O", 0.7393, 0.1663, 0.3921], ["O", 0.2305, 0.2391, 0.7129], ["Be", 0.3434, 0.162, 0.6416], ["Be", 0.6967, 0.3076, 0.3341], ["O", 0.4856, 0.1595, 0.3625], ["Er", 0.0857, 0.2497, 0.5609], ["O", 0.4653, 0.8779, 0.1213], ["Er", 0.6406, 0.2192, 0.5845], ["O", 0.2813, 0.1181, 0.5119], ["Be", 0.8528, 0.5343, 0.7218], ["Be", 0.1051, 0.3056, 0.2939], ["O", 0.3837, 0.0277, 0.7219], ["O", 0.2047, 0.0845, 0.8965], ["O", 0.4155, 0.4082, 0.2655], ["Be", 0.3663, 0.7476, 0.8821], ["Be", 0.873, 0.7842, 0.73], ["Be", 0.0071, 0.5682, 0.5938], ["Be", 0.2407, 0.4363, 0.9417], ["O", 0.0503, 0.0743, 0.1534], ["O", 0.6574, 0.9707, 0.9854], ["O", 0.4863, 0.5208, 0.0464], ["Be", 0.5375, 0.8846, 0.9928], ["Be", 0.6059, 0.1347, 0.2794], ["O", 0.8749, 0.499, 0.8619], ["O", 0.1309, 0.6356, 0.6472], ["Be", 0.1041, 0.7796, 0.6116], ["O", 0.0068, 0.2026, 0.3549], ["Be", 0.1786, 0.0073, 0.5173], ["O", 0.2643, 0.8602, 0.8406], ["O", 0.8945, 0.9636, 0.3442], ["Be", 0.2995, 0.3725, 0.1821], ["Be", 0.2929, 0.9115, 0.7108], ["O", 0.4439, 0.068, 0.9732], ["O", 0.2098, 0.2636, 0.1985], ["O", 0.1606, 0.3801, 0.4186], ["O", 0.5959, 0.3654, 0.4277], ["Be", 0.3632, 0.7758, 0.1406], ["O", 0.5477, 0.6188, 0.4908], ["Be", 0.5069, 0.9577, 0.6648], ["O", 0.1542, 0.6009, 0.3053], ["Be", 0.0189, 0.6828, 0.3739], ["Be", 0.1619, 0.7712, 0.0975], ["O", 0.3004, 0.7142, 0.0217], ["O", 0.236, 0.8097, 0.221], ["Be", 0.2597, 0.5729, 0.6946], ["Be", 0.7534, 0.9624, 0.7071], ["Er", 0.3724, 0.5045, 0.4512], ["O", 0.1018, 0.8773, 0.015], ["O", 0.7685, 0.2599, 0.7586], ["O", 0.3275, 0.7027, 0.4411], ["O", 0.2942, 0.0413, 0.1842], ["O", 0.8235, 0.376, 0.3312], ["O", 0.3808, 0.9297, 0.3877], ["O", 0.4764, 0.8325, 0.598], ["O", 0.7601, 0.8218, 0.8259], ["Be", 0.7315, 0.9354, 0.1218], ["Be", 0.9388, 0.6805, 0.128], ["O", 0.8662, 0.9346, 0.0503], ["Be", 0.8809, 0.1741, 0.8028], ["Be", 0.2662, 0.6938, 0.3101], ["Be", 0.6289, 0.7509, 0.8218], ["O", 0.6312, 0.0277, 0.6646], ["Be", 0.3564, 0.586, 0.0777], ["O", 0.9708, 0.5576, 0.4489]]}, "run_times": ["r²SCAN and HSE06 on the channel's crystal in our DFT code (8 atoms): 44 s on 16 vCPUs (Intel Xeon).", "melt, quench and vibrations of the glass with PET-MAD, 6 runs (133 atoms): 4,150 to 4,262 s each on 4 vCPUs (AMD EPYC).", "r²SCAN relaxation of the glass in our DFT code, 6 runs (133 atoms): 213 to 544 s each on 16 vCPUs (AMD EPYC, Intel Xeon).", "levels of the glass in our DFT code, once with HSE06 and twice with dielectric-dependent PBE0, 6 runs (133 atoms): 151 to 273 s each on 16 vCPUs (AMD EPYC, Intel Xeon).", "melt and quench of the insulator on the channel with PET-MAD, 10 runs (278 atoms): 735 to 3,117 s each on 16 vCPUs (AMD EPYC, Intel Xeon).", "r²SCAN relaxation of the stack in our DFT code, 10 runs (278 atoms): 236 to 1,411 s each on 16 vCPUs (AMD EPYC, Intel Xeon)."]}